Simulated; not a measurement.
{"formula": "PrPt", "space_group": "Pnma", "property": "relaxed structure and ground state", "method": {"name": "PBEsol", "program": "our DFT code", "in_general": "The crystal is relaxed with density functional theory in our DFT code, a plane-wave PAW code, using PBEsol, a GGA functional, with spin. DFT starts from a learned potential's guess (PET-MAD or PET-OMat) where that lies near the starting structure, and from the starting structure too where the guess goes far. A few collinear magnetic orders are tried wherever a moment survives, and the relaxation keeps the starting symmetry unless such an order lowers it. All this is at 0 K, for perfectly ordered crystals, without zero-point energy, spin–orbit coupling, a Hubbard U or long-range dispersion forces.", "caveats": ["Holding 4f in the core can leave false steps in formation energy against La and Lu, which keep it in the valence. We haven't measured them in PBEsol. A frozen 4f shell overstates the lanthanides' contraction. In our r²SCAN tests against measured cells, insulators' volumes were typically 2% too large with Pr or Nd and 1 to 2% too small with Dy to Tm, against 0.5% too large with Y, La or Lu.", "Our PAW files hold the 4f electrons of Pr in the core, as those of a trivalent ion, so its 4f moments and levels are left out unless a method treats that shell by name."]}, "notes": ["Pr is calculated as trivalent, with its 4f electrons held in the core, so their moment and levels are left out. Its PAW file is pslibrary's, regenerated by Quantum ESPRESSO 7.5's atomic code with an added f projector that was set by agreement with VASP.", "Holding 4f in the core can leave false steps in formation energy against La and Lu, which keep it in the valence. We haven't measured them in PBEsol. A frozen 4f shell overstates the lanthanides' contraction. In our r²SCAN tests against measured cells, insulators' volumes were typically 2% too large with Pr or Nd and 1 to 2% too small with Dy to Tm, against 0.5% too large with Y, La or Lu."], "structure": {"cell": {"a": 7.333, "b": 4.561, "c": 5.704}, "sites": [["Pr", "4c", 0.182, 0.25, 0.1379], ["Pt", "4c", 0.0433, 0.25, 0.6498]], "relaxed_in": "PBEsol", "starting_structure": "a calculated one from the Materials Project", "before_relaxation": {"space_group": "Pnma", "cell": {"a": 7.418, "b": 4.619, "c": 5.744}, "sites": [["Pr", "4c", 0.1831, 0.25, 0.1381], ["Pt", "4c", 0.0444, 0.25, 0.6525]]}}, "values": {"volume_Å3_per_atom": 23.84, "density_g_per_cm3": 11.7, "formation_energy_eV_per_atom": -1.041, "band_gap_eV": 0.0, "magnetic_order_without_4f_moments": "none"}, "notes_on_the_results": {"notes": ["Relaxed PrPt: space group Pnma, 8 atoms in the primitive cell, 23.84 Å³ per atom, 11.70 g/cm³", "Neighbours: Pr has 7 Pt at 2.96 to 3.12 Å and 8 Pr (4 at 3.79, 2 at 3.85 and 2 at 3.88 Å). Pt has 2 Pt at 2.92 Å and 7 Pr at 2.96 to 3.12 Å.", "Formation energy: −1.041 eV per atom, from double hcp Pr (space group P6_3/mmc) and fcc Pt (space group Fm-3m).", "Magnetism: no moments. No lower state came from starting with parallel spins. Pr's 4f moment is left out, since its 4f electrons are held in the core.", "Band gap (PBEsol): none, so it is a metal. The density of states at the Fermi level, averaged over about 0.1 eV, is 0.55 per eV per atom."]}, "run_times": {"this_calculation": ["Our DFT code, PBEsol single point, 5 runs (8 atoms): from 6 s (54 k-points, spin-polarised) to 24 s (180 k-points, spin-polarised, light settings) on 4 vCPUs (AMD EPYC), summing to 66 s.", "Our DFT code, PBEsol relaxation (8 atoms, 200 k-points, 7 steps): 36 s on 4 vCPUs (AMD EPYC).", "Our DFT code, PBEsol relaxation (8 atoms, 480 k-points, 5 steps): 20 s on 16 vCPUs (AMD EPYC).", "Our DFT code, PBEsol single point with band energies (8 atoms, 240 k-points, bands at 222 k-points): 6 s on 16 vCPUs (AMD EPYC).", "Together these used 14 vCPU-minutes."]}}